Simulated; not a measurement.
{"formula": "Ba2Ti6O13", "space_group": "C2/m", "property": "shifts of the vibrations at Γ with pressure", "method": {"name": "harmonic modes at Γ, from force constants by displacements in r²SCAN+U, in cells with 2% less and more volume, with the shape and atoms relaxed, in the same magnetic order", "program": "The DFT code, with our own scripts for the modes and their slopes", "known_error": "We haven't tested a magnet's slopes against measurement, but in 14 insulators without moments, half of 62 measured slopes, all under 10 cm⁻¹ per GPa, were met within 0.4."}, "notes": ["A Grüneisen parameter is −d ln ν/d ln V, and a slope is that times the frequency over the bulk modulus, both at zero pressure and 0 K.", "In our tests, two codes' Grüneisen parameters differed by up to 0.15 for lines above 170 cm⁻¹, and mostly by up to 0.4 for those from 90 to 150, and none under 90 was compared. For a line near 90 cm⁻¹ that pressure softens fast, they were −5.9 and −4.4.", "Polar modes are taken at their transverse frequencies.", "The magnetic order lowers the symmetry, and so splits some lines. Their means are given.", "The cell's angles change too, so the axes' changes needn't add up to the volume's.", "The remaining notes are on the crystal's structure and ground state.", "r²SCAN+U can choose the wrong magnetic order, or give one to a crystal that really has none.", "A U can give moments to a compound with one d electron that really has none, as it does the metal SrVO₃, and VO₂, whose ions really pair."], "values": {"highest_mode_slope_cm-1_per_GPa": 7.4, "highest_mode_gruneisen_parameter": 1.16, "least_gruneisen_parameter_of_modes_from_50_cm-1": 0.33, "modes": [{"frequency_cm-1": 78, "symmetry": "Ag", "allowed_in": "Raman", "gruneisen_parameter": 2.2, "slope_cm-1_per_GPa": 1.3, "kinetic_energy_and_motion": "Ba 95%"}, {"frequency_cm-1": 84, "symmetry": "Ag", "allowed_in": "Raman", "gruneisen_parameter": 3.5, "slope_cm-1_per_GPa": 2.3, "kinetic_energy_and_motion": "Ba 95%"}, {"frequency_cm-1": 85, "symmetry": "Bg", "allowed_in": "Raman", "gruneisen_parameter": 2.8, "slope_cm-1_per_GPa": 1.8, "kinetic_energy_and_motion": "Ba 97%"}, {"frequency_cm-1": 87, "symmetry": "Bu", "allowed_in": "infrared", "gruneisen_parameter": 3.3, "slope_cm-1_per_GPa": 2.2, "kinetic_energy_and_motion": "Ba 63%, O 20%, Ti 17%"}, {"frequency_cm-1": 107, "symmetry": "Au", "allowed_in": "infrared", "gruneisen_parameter": 3.6, "slope_cm-1_per_GPa": 3.0, "kinetic_energy_and_motion": "Ba 56%, Ti 31%"}, {"frequency_cm-1": 121, "symmetry": "Bu", "allowed_in": "infrared", "gruneisen_parameter": 2.8, "slope_cm-1_per_GPa": 2.6, "kinetic_energy_and_motion": "Ba 60%, O 23%, Ti 17%"}, {"frequency_cm-1": 133, "symmetry": "Au", "allowed_in": "infrared", "gruneisen_parameter": 2.1, "slope_cm-1_per_GPa": 2.1, "kinetic_energy_and_motion": "Ti 76%, O 17%"}, {"frequency_cm-1": 151, "symmetry": "Bu", "allowed_in": "infrared", "gruneisen_parameter": 1.5, "slope_cm-1_per_GPa": 1.7, "kinetic_energy_and_motion": "Ti 60%, O 37%"}, {"frequency_cm-1": 152, "symmetry": "Ag", "allowed_in": "Raman", "gruneisen_parameter": 1.1, "slope_cm-1_per_GPa": 1.2, "kinetic_energy_and_motion": "Ti 64%, O 33%"}, {"frequency_cm-1": 153, "symmetry": "Bg", "allowed_in": "Raman", "gruneisen_parameter": 2.3, "slope_cm-1_per_GPa": 2.7, "kinetic_energy_and_motion": "Ti 89%"}, {"frequency_cm-1": 165, "symmetry": "Bg", "allowed_in": "Raman", "gruneisen_parameter": 1.5, "slope_cm-1_per_GPa": 1.9, "kinetic_energy_and_motion": "Ti 90%"}, {"frequency_cm-1": 184, "symmetry": "Ag", "allowed_in": "Raman", "gruneisen_parameter": 1.84, "slope_cm-1_per_GPa": 2.6, "kinetic_energy_and_motion": "Ti 57%, O 42%"}, {"frequency_cm-1": 184, "symmetry": "Au", "allowed_in": "infrared", "gruneisen_parameter": 2.29, "slope_cm-1_per_GPa": 3.2, "kinetic_energy_and_motion": "Ti 87%"}, {"frequency_cm-1": 190, "symmetry": "Bu", "allowed_in": "infrared", "gruneisen_parameter": 0.68, "slope_cm-1_per_GPa": 1.0, "kinetic_energy_and_motion": "O 67%, Ti 33%"}, {"frequency_cm-1": 194, "symmetry": "Bg", "allowed_in": "Raman", "gruneisen_parameter": 1.33, "slope_cm-1_per_GPa": 2.0, "kinetic_energy_and_motion": "Ti 70%, O 29%"}, {"frequency_cm-1": 219, "symmetry": "Ag", "allowed_in": "Raman", "gruneisen_parameter": 1.01, "slope_cm-1_per_GPa": 1.7, "kinetic_energy_and_motion": "Ti 53%, O 46%"}, {"frequency_cm-1": 234, "symmetry": "Au", "allowed_in": "infrared", "gruneisen_parameter": 1.04, "slope_cm-1_per_GPa": 1.9, "kinetic_energy_and_motion": "O 93%"}, {"frequency_cm-1": 241, "symmetry": "Bu", "allowed_in": "infrared", "gruneisen_parameter": 1.43, "slope_cm-1_per_GPa": 2.6, "kinetic_energy_and_motion": "O 61%, Ti 38%"}, {"frequency_cm-1": 248, "symmetry": "Bg", "allowed_in": "Raman", "gruneisen_parameter": 1.2, "slope_cm-1_per_GPa": 2.3, "kinetic_energy_and_motion": "O 95%"}, {"frequency_cm-1": 249, "symmetry": "Ag", "allowed_in": "Raman", "gruneisen_parameter": 1.28, "slope_cm-1_per_GPa": 2.4, "kinetic_energy_and_motion": "Ti 54%, O 43%"}, {"frequency_cm-1": 264, "symmetry": "Bu", "allowed_in": "infrared", "gruneisen_parameter": 0.72, "slope_cm-1_per_GPa": 1.4, "kinetic_energy_and_motion": "O 63%, Ti 37%"}, {"frequency_cm-1": 269, "symmetry": "Ag", "allowed_in": "Raman", "gruneisen_parameter": 1.16, "slope_cm-1_per_GPa": 2.4, "kinetic_energy_and_motion": "O 52%, Ti 48%"}, {"frequency_cm-1": 269, "symmetry": "Bg", "allowed_in": "Raman", "gruneisen_parameter": 1.67, "slope_cm-1_per_GPa": 3.4, "kinetic_energy_and_motion": "O 82%, Ti 18%"}, {"frequency_cm-1": 276, "symmetry": "Au", "allowed_in": "infrared", "gruneisen_parameter": 1.05, "slope_cm-1_per_GPa": 2.2, "kinetic_energy_and_motion": "O 89%"}, {"frequency_cm-1": 282, "symmetry": "Bu", "allowed_in": "infrared", "gruneisen_parameter": 1.03, "slope_cm-1_per_GPa": 2.2, "kinetic_energy_and_motion": "O 50%, Ti 49%"}, {"frequency_cm-1": 292, "symmetry": "Ag", "allowed_in": "Raman", "gruneisen_parameter": 0.57, "slope_cm-1_per_GPa": 1.3, "kinetic_energy_and_motion": "O 83%, Ti 16%"}, {"frequency_cm-1": 295, "symmetry": "Bu", "allowed_in": "infrared", "gruneisen_parameter": 0.67, "slope_cm-1_per_GPa": 1.5, "kinetic_energy_and_motion": "O 65%, Ti 35%"}, {"frequency_cm-1": 296, "symmetry": "Au", "allowed_in": "infrared", "gruneisen_parameter": 1.05, "slope_cm-1_per_GPa": 2.4, "kinetic_energy_and_motion": "O 94%"}, {"frequency_cm-1": 299, "symmetry": "Au", "allowed_in": "infrared", "gruneisen_parameter": 0.82, "slope_cm-1_per_GPa": 1.9, "kinetic_energy_and_motion": "O 79%, Ti 21%"}, {"frequency_cm-1": 301, "symmetry": "Bg", "allowed_in": "Raman", "gruneisen_parameter": 0.81, "slope_cm-1_per_GPa": 1.9, "kinetic_energy_and_motion": "O 95%"}, {"frequency_cm-1": 305, "symmetry": "Ag", "allowed_in": "Raman", "gruneisen_parameter": 1.51, "slope_cm-1_per_GPa": 3.5, "kinetic_energy_and_motion": "O 77%, Ti 23%"}, {"frequency_cm-1": 332, "symmetry": "Bu", "allowed_in": "infrared", "gruneisen_parameter": 1.35, "slope_cm-1_per_GPa": 3.4, "kinetic_energy_and_motion": "O 50%, Ti 50%"}, {"frequency_cm-1": 343, "symmetry": "Ag", "allowed_in": "Raman", "gruneisen_parameter": 1.28, "slope_cm-1_per_GPa": 3.3, "kinetic_energy_and_motion": "O 52%, Ti 48%"}, {"frequency_cm-1": 358, "symmetry": "Bu", "allowed_in": "infrared", "gruneisen_parameter": 1.24, "slope_cm-1_per_GPa": 3.4, "kinetic_energy_and_motion": "O 91%"}, {"frequency_cm-1": 376, "symmetry": "Ag", "allowed_in": "Raman", "gruneisen_parameter": 1.16, "slope_cm-1_per_GPa": 3.3, "kinetic_energy_and_motion": "O 62%, Ti 38%"}, {"frequency_cm-1": 391, "symmetry": "Ag", "allowed_in": "Raman", "gruneisen_parameter": 0.93, "slope_cm-1_per_GPa": 2.8, "kinetic_energy_and_motion": "O 79%, Ti 21%"}, {"frequency_cm-1": 392, "symmetry": "Au", "allowed_in": "infrared", "gruneisen_parameter": 2.07, "slope_cm-1_per_GPa": 6.2, "kinetic_energy_and_motion": "O 90%; stretches Ti–O"}, {"frequency_cm-1": 395, "symmetry": "Bu", "allowed_in": "infrared", "gruneisen_parameter": 1.01, "slope_cm-1_per_GPa": 3.0, "kinetic_energy_and_motion": "O 85%; stretches Ti–O"}, {"frequency_cm-1": 408, "symmetry": "Bu", "allowed_in": "infrared", "gruneisen_parameter": 0.92, "slope_cm-1_per_GPa": 2.9, "kinetic_energy_and_motion": "O 57%, Ti 43%"}, {"frequency_cm-1": 421, "symmetry": "Ag", "allowed_in": "Raman", "gruneisen_parameter": 1.07, "slope_cm-1_per_GPa": 3.4, "kinetic_energy_and_motion": "O 77%, Ti 23%; stretches Ti–O"}, {"frequency_cm-1": 436, "symmetry": "Bu", "allowed_in": "infrared", "gruneisen_parameter": 1.74, "slope_cm-1_per_GPa": 5.8, "kinetic_energy_and_motion": "O 80%, Ti 20%; stretches Ti–O"}, {"frequency_cm-1": 449, "symmetry": "Bu", "allowed_in": "infrared", "gruneisen_parameter": 1.1, "slope_cm-1_per_GPa": 3.7, "kinetic_energy_and_motion": "O 91%; stretches Ti–O"}, {"frequency_cm-1": 467, "symmetry": "Ag", "allowed_in": "Raman", "gruneisen_parameter": 0.54, "slope_cm-1_per_GPa": 1.9, "kinetic_energy_and_motion": "O 79%, Ti 21%"}, {"frequency_cm-1": 478, "symmetry": "Ag", "allowed_in": "Raman", "gruneisen_parameter": 0.33, "slope_cm-1_per_GPa": 1.2, "kinetic_energy_and_motion": "O 92%"}, {"frequency_cm-1": 480, "symmetry": "Bu", "allowed_in": "infrared", "gruneisen_parameter": 0.62, "slope_cm-1_per_GPa": 2.3, "kinetic_energy_and_motion": "O 83%, Ti 17%"}, {"frequency_cm-1": 485, "symmetry": "Bg", "allowed_in": "Raman", "gruneisen_parameter": 2.17, "slope_cm-1_per_GPa": 8.0, "kinetic_energy_and_motion": "O 93%; stretches Ti–O"}, {"frequency_cm-1": 490, "symmetry": "Au", "allowed_in": "infrared", "gruneisen_parameter": 2.13, "slope_cm-1_per_GPa": 7.9, "kinetic_energy_and_motion": "O 96%; stretches Ti–O"}, {"frequency_cm-1": 503, "symmetry": "Ag", "allowed_in": "Raman", "gruneisen_parameter": 1.32, "slope_cm-1_per_GPa": 5.1, "kinetic_energy_and_motion": "O 66%, Ti 33%; stretches Ti–O"}, {"frequency_cm-1": 505, "symmetry": "Bg", "allowed_in": "Raman", "gruneisen_parameter": 1.23, "slope_cm-1_per_GPa": 4.7, "kinetic_energy_and_motion": "O 93%; stretches Ti–O"}, {"frequency_cm-1": 507, "symmetry": "Bu", "allowed_in": "infrared", "gruneisen_parameter": 0.61, "slope_cm-1_per_GPa": 2.3, "kinetic_energy_and_motion": "O 68%, Ti 32%; stretches Ti–O"}, {"frequency_cm-1": 528, "symmetry": "Ag", "allowed_in": "Raman", "gruneisen_parameter": 0.92, "slope_cm-1_per_GPa": 3.7, "kinetic_energy_and_motion": "O 72%, Ti 28%"}, {"frequency_cm-1": 562, "symmetry": "Bu", "allowed_in": "infrared", "gruneisen_parameter": 1.79, "slope_cm-1_per_GPa": 7.6, "kinetic_energy_and_motion": "O 98%; stretches Ti–O"}, {"frequency_cm-1": 592, "symmetry": "Au", "allowed_in": "infrared", "gruneisen_parameter": 1.23, "slope_cm-1_per_GPa": 5.5, "kinetic_energy_and_motion": "O 89%; stretches Ti–O"}, {"frequency_cm-1": 604, "symmetry": "Bg", "allowed_in": "Raman", "gruneisen_parameter": 1.21, "slope_cm-1_per_GPa": 5.6, "kinetic_energy_and_motion": "O 93%; stretches Ti–O"}, {"frequency_cm-1": 626, "symmetry": "Ag", "allowed_in": "Raman", "gruneisen_parameter": 1.33, "slope_cm-1_per_GPa": 6.3, "kinetic_energy_and_motion": "O 77%, Ti 23%; stretches Ti–O"}, {"frequency_cm-1": 675, "symmetry": "Bu", "allowed_in": "infrared", "gruneisen_parameter": 1.08, "slope_cm-1_per_GPa": 5.5, "kinetic_energy_and_motion": "O 84%, Ti 16%; stretches Ti–O"}, {"frequency_cm-1": 692, "symmetry": "Ag", "allowed_in": "Raman", "gruneisen_parameter": 1.13, "slope_cm-1_per_GPa": 5.9, "kinetic_energy_and_motion": "O 82%, Ti 17%; stretches Ti–O"}, {"frequency_cm-1": 718, "symmetry": "Bu", "allowed_in": "infrared", "gruneisen_parameter": 0.91, "slope_cm-1_per_GPa": 5.0, "kinetic_energy_and_motion": "O 90%; stretches Ti–O"}, {"frequency_cm-1": 777, "symmetry": "Ag", "allowed_in": "Raman", "gruneisen_parameter": 0.75, "slope_cm-1_per_GPa": 4.4, "kinetic_energy_and_motion": "O 84%, Ti 16%; stretches Ti–O"}, {"frequency_cm-1": 838, "symmetry": "Bu", "allowed_in": "infrared", "gruneisen_parameter": 1.16, "slope_cm-1_per_GPa": 7.4, "kinetic_energy_and_motion": "O 83%, Ti 17%; stretches Ti–O"}], "bulk_modulus_GPa": 132, "percent_change_of_axes_for_1_percent_of_volume": {"a": 0.56, "b": 0.19, "c": 0.28}}, "structure": {"cell": {"a": 15.175, "b": 3.954, "c": 9.088, "beta": 98.41}, "sites": [["Ba", "4i", 0.4492, 0, 0.2246], ["Ti", "4i", 0.1207, 0, 0.0991], ["Ti", "4i", 0.1689, 0, 0.4435], ["Ti", "4i", 0.2471, 0, 0.7787], ["O", "2a", 0, 0, 0], ["O", "4i", 0.0709, 0, 0.301], ["O", "4i", 0.13, 0, 0.6201], ["O", "4i", 0.1696, 0, 0.9201], ["O", "4i", 0.2358, 0, 0.2461], ["O", "4i", 0.2996, 0, 0.57], ["O", "4i", 0.3754, 0, 0.8896]], "relaxed_in": "r²SCAN+U (U = 1.4 eV on Ti)", "starting_structure": "a calculated one from the Materials Project"}, "ground_state": {"method": "r²SCAN+U", "program": "dft", "energy_above_hull_meV_per_atom": 0, "magnetic_order": "antiferromagnetic"}, "notes_on_the_results": {"notes": ["A separate calculation of its harmonic spectrum, by frozen waves, found no imaginary mode at its own wavevectors."]}, "run_times": {"this_property": ["r²SCAN+U relaxation in a fixed cell, 9 runs (42 atoms, 72 k-points, spin-polarised): from 55 s (2 steps) to 2.6 min (7 steps) on 16 vCPUs (AMD EPYC), summing to 19 min.", "r²SCAN+U finite-difference Γ-point phonons with their ground state, 3 runs (42 atoms, 48 k-points, spin-polarised): 41 to 52 min each on 16 vCPUs (AMD EPYC), summing to 2.4 h.", "Together these used 43 vCPU-hours."]}}